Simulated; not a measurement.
{"formula": "MgTiI4", "space_group": "P2/m", "property": "magnetic ordering temperature, exchange couplings and magnons", "method": {"name": "r²SCAN+U+rVV10 (U = 1.4 eV on Ti) fit to collinear orders' energies, with a classical Monte Carlo", "program": "The DFT code and UppASD 6.0.2", "known_error": "On oxides and fluorides with a U it was mostly too low, and came within a quarter of the measured ordering temperature for 7 of 9 in our first test but only 1 of 11 in a second, where it gave 0.1 to 2 times the measured one, and it was far too high for a ferromagnetic iodide."}, "notes": ["The couplings are from the energies of collinear orders, with the relaxed crystal held. 20 runs were made, in cells of up to 24 atoms. The k-meshes have 12 to 30 points.", "The Curie–Weiss temperature is much rougher than an ordering temperature, and can have the wrong sign where couplings compete.", "A coupling's neighbours are the number of such pairs that an atom of its first site has, on average.", "With the same couplings, quantum spins S would have mean-field and Curie–Weiss temperatures (S + 1)/S times as large as these classical ones.", "With a U the couplings and magnons may still be too strong. Classical spins order too low, which can hide that in the temperature.", "The values leave out spin–orbit coupling.", "The remaining notes are on the crystal's structure and ground state.", "In our tests on five chlorides and bromides, the gap in r²SCAN with a U was up to 1.5 eV too narrow.", "r²SCAN+U+rVV10 can choose the wrong magnetic order, or give one to a crystal that really has none."], "caution": "Some of these results are doubtful; see the notes after them.", "structure": {"cell": {"a": 7.263, "b": 4.169, "c": 7.269, "beta": 109.46}, "sites": [["Mg", "1a", 0, 0, 0], ["Ti", "1e", 0.5, 0.5, 0], ["I", "2m", 0.2497, 0, 0.758], ["I", "2n", 0.2463, 0.5, 0.2415]], "relaxed_in": "r²SCAN+U+rVV10 (U = 1.4 eV on Ti)", "starting_structure": "a calculated one from the Open Quantum Materials Database"}, "values": {"neel_temperature_K": 2.6, "mean_field_temperature_K": 6.4, "curie_weiss_temperature_K": -14, "model_keeps_the_order": true, "magnon_bandwidth_meV": 2.4, "mean_spins_with_what_they_induce_μB": {"Ti": 2.0}, "chief_couplings": [{"pair": "Ti–Ti", "distance_Å": 4.17, "neighbours": 2, "spins": "opposed", "J_meV": -0.65}, {"pair": "Ti–Ti", "distance_Å": 7.26, "neighbours": 2, "spins": "parallel", "J_meV": -0.44}, {"pair": "Ti–Ti", "distance_Å": 8.34, "neighbours": 2, "spins": "parallel", "J_meV": -0.08}, {"pair": "Ti–Ti", "distance_Å": 8.37, "neighbours": 4, "spins": "opposed", "J_meV": -0.34}]}, "ground_state": {"method": "r²SCAN+U+rVV10", "program": "dft", "energy_above_hull_meV_per_atom": 0, "magnetic_order": "antiferromagnetic"}, "notes_on_the_results": {"notes": ["They are fitted to E = −Σ J e·e over pairs of unit vectors, so a positive J favours parallel spins. There are 7 couplings, out to 8.4 Å, which take in those of longer bonds. Of the couplings, 3 are too small to tell from none, and taken as none. The fit misses the energies by 0.06 meV per spin, where those energies span 2.8 meV per spin. So large a misfit could hide weak couplings that matter, so the results are rough.", "All of one atom's couplings add up to: Ti +1.65 meV. In such a sum each counts as positive where it favours this order. In the model, parallel spins lie 2.7 meV per spin above this order, with the structure held.", "In the model this order is stable against every small turn, so no spiral, canting or other order lies lower.", "In one direction its order has next to no stiffness, since its layers or chains are hardly coupled or since couplings cancel, and a lone layer or chain of such spins never quite orders. So the Monte Carlo's figure is only an estimate: the temperature at which the order spreads across the finite sample that was simulated, or across one of its layers. Whether and where the real crystal orders would depend on its anisotropy and on quantum fluctuations, which are left out. Couplings that oppose this order cancel 38% of those that favour it. The Monte Carlo's figure is sensitive to errors in that share.", "The magnons are from linear spin-wave theory without anisotropy, and long waves travel at 1.5 km/s in the fastest direction. The long waves' speed in the slowest direction couldn't be settled. But the long waves depend too much on distant couplings for that to be given as a value."]}, "run_times": {"this_property": ["r²SCAN+U+rVV10 single point, 14 runs (12 atoms, spin-polarised): from 35 s (30 k-points) to 52 s (24 k-points) on 4 vCPUs (Intel Xeon), summing to 10 min.", "r²SCAN+U+rVV10 single point, 6 runs (24 atoms, spin-polarised): from 23 s (18 k-points) to 34 s (12 k-points) on 16 vCPUs (Intel Xeon), summing to 2.7 min.", "UppASD, classical Heisenberg Monte Carlo temperature scan with the model's ground state and spin waves (2 spins and 10 couplings per cell, supercells of some thousands of spins): 32 s on 16 vCPUs (AMD EPYC).", "Together these used 91 vCPU-minutes."]}}